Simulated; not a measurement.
{"formula": "KTlPb2Cl6", "space_group": "R3", "property": "band gap", "method": {"name": "HSE06, without phonons or spin–orbit coupling, but for the values that name the coupling", "program": "dft", "known_error": "In our tests on 56 compounds of Tl, Pb or Bi, HSE06 without spin–orbit coupling missed the measured gap by 0.5 eV on average, and was usually too wide."}, "notes": ["HSE06's band edges were sought on its k-mesh, at points where the ground state's bands lie at or near their edges, and where its own levels pointed to a narrower gap. So a place that symmetry doesn't fix is usually taken from those bands, and is only rough.", "The change that spin–orbit coupling makes to the gap is from HSE06 made self-consistent with it.", "If this is a halide perovskite, its gap with the coupling is far too narrow: in our tests by 0.5 eV with germanium, and in static cubic cells by 1.1 to 2.1 with tin and 1.5 with lead.", "Coordinates of k are in the reciprocal axes of the conventional cell."], "structure": {"cell": {"a": 7.827, "c": 18.131}, "sites": [["K", "3a", 0, 0, 0], ["Tl", "3a", 0, 0, 0.4941], ["Pb", "3a", 0, 0, 0.2278], ["Pb", "3a", 0, 0, 0.7244], ["Cl", "9b", 0.0693, 0.3733, 0.2921], ["Cl", "9b", 0.0818, 0.7157, 0.7963]], "relaxed_in": "r²SCAN+rVV10", "starting_structure": "a calculated one from the Alexandria database"}, "values": {"band_gap_eV": 4.13, "gap_type": "indirect", "valence_top_at": "Γ", "conduction_bottom_at": "near k = (0.48, −0.27, 1.33)", "least_direct_gap_eV": 4.21, "least_direct_gap_at": "near k = (0.06, 0.02, 0.04)", "band_gap_with_spin_orbit_eV": 3.0, "gap_type_with_spin_orbit": "indirect, but nearly direct", "least_direct_gap_with_spin_orbit_eV": 3.03}, "ground_state": {"method": "r²SCAN+rVV10", "program": "dft", "energy_above_hull_meV_per_atom": 56, "band_gap_eV": 3.64, "band_gap_with_spin_orbit_eV": 2.57, "magnetic_order": "none"}, "run_times": {"this_property": ["HSE06 single point with band energies, 2 runs (10 atoms, 16 k-points): 16 s (bands at 4 k-points) and 22 s (bands at 5 k-points) on 16 vCPUs.", "HSE06+SOC single point with band energies (10 atoms, 16 k-points, bands at 4 k-points): 5.7 min on 16 vCPUs (Intel Xeon).", "Together these used 1.7 vCPU-hours."]}}